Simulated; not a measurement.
{"material": "HfO2 with uncompensated vacancies on 1.56% of the O sites, as a (001) film at +2% biaxial strain", "series": ["HfO2 with n uncompensated anion vacancies, in a cell of 32 formula units, as a (001) film at +2% strain: the number n changes", "Fluorite oxides with 1 uncompensated anion vacancy, in a cell of 32 formula units, as a (001) film at +2% strain: the host changes", "HfO2 with 1 uncompensated anion vacancy, in a cell of 32 formula units, as a (001) film: the strain changes"], "method": "Plane-wave PAW DFT in our DFT code, with static nuclei, in a neutral periodic cell of 32 formula units, Hf32O63. Structures were searched with the learned potential PET-MAD, which also proposed the steps, and relaxed on r²SCAN+rVV10's forces at the k-point (¼, ¼, ¼). Values in r²SCAN, PBEsol and LDA are each relaxed again in that functional, on its own lattice, and HSE06's are single points on the r²SCAN+rVV10 structures. Energies, gaps and charges are taken on four k-points that include Γ, after a search for lower electronic states, which also tries spin in the main method, and in the others if the gap is narrow. A gap is between the last filled and the first empty level there, a defect's included. The smooth cutoff is centred at 570 eV, or 510 eV in HSE06. The film is a bulk cell with no surfaces, whose plane is held at this strain from the same composition's stress-free polar phase (positive is tensile). It can stretch and shear out of that plane. The polar phase's long axis is a, its polar and spacer layers alternate along b, and its polar axis is c. Space groups are those of the pure oxides. The starting state was tested for a plateau by relaxing its atoms further, towards 0.001 eV/Å, and then its cell if they moved, and any fall of over 0.5 meV per formula unit was kept. The reversed states and any minimum on a route weren't tested so. Coordinations are Hoppe's effective ones, with their weighted bond lengths. The dopants' and vacancies' sites aren't searched again in the reversed state, so it can differ in energy. Uniform reversal is a climbing elastic band on which the rows of anions along c are held in step, as is the ions' net shift along a and b. The atoms are otherwise free. A barrier is its top over the starting state. That top wasn't tested for a second unstable direction, so a lower way may lie beside it. The polarisation is half the charge that a reversal moves along c, by Berry phases. Those phases, and the images' and the reversed state's energies, are at (¼, ¼, ¼). The steepest slope is the field along c at which the band's own path would run downhill throughout. Nothing is relaxed in a field, so it only estimates the intrinsic coercive field. Real films switch by nuclei and moving walls, at lower fields. The free path holds no atoms, and its barrier depends on the cell's size. It was searched with PET-MAD, on which its way between the saddles rests. The other methods have only the saddle that is highest in the main one. PET-MAD would relax an uncompensated vacancy as a charged one, so it searched with those filled, and DFT refined the summits with them empty. So a path that begins at such a vacancy wasn't looked for.", "known_errors": ["The checks against measurements give mean differences, for r²SCAN+rVV10 unless another method is named. Our marks were set beforehand. A value's is in brackets, and changes between compositions or stresses have to be within 50% of their size, with 80% going the right way.", "The polarisation by the tetragonal route, against spontaneous ones inferred from Y-doped HfO2 films: 12% off on 3 values (mark 20%). This met our marks.", "That polarisation, against √3 times the remanent one of (111) HfO2 films with Ce, Y or Zr: 2.1 times as large on 5 values (mark 20%); the changes are 46% off; 2 of 2 go the right way. This missed our marks. A remanent value counts only the part of a film that is polar and switches.", "The steepest slope of a uniform reversal's energy against its polarisation, on the route where it's least, against the coercive fields along c of (111) HfO2 films with Ce, Y or Zr: 7.7 times as large on 5 values (mark 50%). This missed our marks. Films switch by nuclei and moving walls.", "Barriers have no measured values. Other dopants weren't checked, nor the effects of vacancies or strain.", "VASP's r²SCAN+rVV10 differs by 4% on 22 barriers (of 74 meV per formula unit on average).", "In undoped crystals, on 24 barriers (of 106 meV per formula unit on average), the differences from the RPA are 5% for r²SCAN+rVV10, 7% for r²SCAN, 5% for PBEsol, 9% for LDA and 12% for HSE06.", "The free path is searched twice, the second time harder, and the lower sound one is kept. ", "Our DFT code warns that the Berry phases' mesh is coarse, but 2×2×4 k-points changed 15 polarisations by 0.3% at most.", "Another quasi-random arrangement of the dopants changed 48 uniform barriers by 11% on average, and 37 meV per formula unit at most."], "doubts": ["Some of these results are doubtful; see the notes after them."], "starting_state": {"r²SCAN+rVV10": {"a_b_c_A": [5.334, 5.117, 4.976], "volume_per_cation_site_A3": 33.96, "by_element": {"Hf": {"coordination": 6.6, "bond_A": 2.143, "bader_charge_e": 2.7}, "O": {"coordination": 3.4, "bond_A": 2.143, "bader_charge_e": -1.37}}, "mean_anion_shifts_from_fluorite_A": {"tetragonal_along_a": 0.378, "polar_along_c": 0.276, "antipolar_along_c": 0.28}, "mean_stress_in_the_plane_GPa": 8.8}, "gap_eV": {"r²SCAN+rVV10": 1.99, "HSE06": 2.64}}, "uniform_reversal": {"by the tetragonal structure": {"motion": "The threefold oxygens go back through their fluorite sites, and the same layers end polar.", "barrier_meV_per_formula_unit": null, "polarisation_uC_per_cm2": {"r²SCAN+rVV10": 47.7, "r²SCAN": 44.8, "PBEsol": 48.3, "LDA": 51.9}, "reversed_state's_energy_meV_per_formula_unit": {"r²SCAN+rVV10": 0.0, "r²SCAN": 0.0, "PBEsol": 0.0, "LDA": 0.1}, "no_field": "The r²SCAN+rVV10 band left this route.", "r²SCAN+rVV10": {"tetragonal_minimum": "none, so the band may pass by other structures", "note": "A structure on the way lies below both polar states, so they're only metastable against it.", "anions'_mean_travel_against_the_cations_A": 0.551, "effective_charge_of_an_anion_over_that_travel_e": -1.86, "images": {"charge_switched_uC_per_cm2": [0.0, 11.2, 20.2, 36.0, 48.4, 47.6, 48.9, 48.9, 47.4, 60.2, 76.0, 84.5, 95.4], "energy_meV_per_formula_unit": [0.0, 19.6, 15.5, 0.2, -47.5, 36.2, 79.5, 32.7, -52.2, -0.3, 12.0, 26.0, 0.0], "largest_force_left_eV_per_A": 1.42}}, "top": {"r²SCAN+rVV10": {"a_b_c_A": [5.334, 5.117, 5.041], "angles_deg": [90.1, 95.7, 90.0], "volume_per_cation_site_A3": 34.23, "by_element": {"Hf": {"coordination": 6.0, "bond_A": 2.113, "bader_charge_e": 2.69}, "O": {"coordination": 3.1, "bond_A": 2.12, "bader_charge_e": -1.36}}, "mean_anion_shifts_from_fluorite_A": {"tetragonal_along_a": 0.351, "polar_along_c": -0.006, "antipolar_along_c": -0.011}, "mean_stress_in_the_plane_GPa": 4.3}, "gap_eV": {"r²SCAN+rVV10": 2.17, "HSE06": 2.86}}}, "with the layers changing roles": {"motion": "The spacer layers turn polar as the polar ones turn into spacers. Halfway is the Pbcn structure, or the tetragonal one where the antipolar shift vanishes.", "barrier_meV_per_formula_unit": {"r²SCAN+rVV10": 31.0, "r²SCAN": 23.8, "PBEsol": 28.4, "LDA": 37.6, "HSE06": 23.1}, "polarisation_uC_per_cm2": {"r²SCAN+rVV10": 47.3, "r²SCAN": 44.3, "PBEsol": 47.9, "LDA": 51.7}, "steepest_slope_as_a_field_there_and_back_MV_per_cm": {"r²SCAN+rVV10": [35.7, 28.8], "r²SCAN": [35.7, 28.7], "PBEsol": [37.6, 30.0], "LDA": [33.2, 27.5]}, "reversed_state's_energy_meV_per_formula_unit": {"r²SCAN+rVV10": 10.1, "r²SCAN": 9.9, "PBEsol": 9.3, "LDA": 9.1}, "antipolar_shift_near_halfway_A": {"r²SCAN+rVV10": 0.3, "r²SCAN": 0.3, "PBEsol": 0.29, "LDA": 0.27}, "r²SCAN+rVV10": {"note": "A structure on the way lies below both polar states, so they're only metastable against it.", "anions'_mean_travel_against_the_cations_A": 0.538, "effective_charge_of_an_anion_over_that_travel_e": -1.89, "images": {"charge_switched_uC_per_cm2": [0.0, 4.3, 8.4, 12.2, 18.0, 27.1, 36.2, 44.4, 48.3, 51.7, 57.4, 64.9, 74.1, 77.9, 83.4, 87.1, 91.0, 94.6], "energy_meV_per_formula_unit": [0.0, 7.9, 18.9, 23.1, 10.3, 7.1, -9.8, -49.9, -67.8, -45.0, -11.3, 11.9, 9.7, 18.9, 31.0, 26.8, 16.2, 10.1], "largest_force_left_eV_per_A": 0.08}}, "top": {"r²SCAN+rVV10": {"a_b_c_A": [5.334, 5.117, 5.017], "angles_deg": [90.0, 92.2, 90.0], "volume_per_cation_site_A3": 34.21, "by_element": {"Hf": {"coordination": 6.3, "bond_A": 2.125, "bader_charge_e": 2.69}, "O": {"coordination": 3.2, "bond_A": 2.127, "bader_charge_e": -1.37}}, "mean_anion_shifts_from_fluorite_A": {"tetragonal_along_a": 0.391, "polar_along_c": -0.203, "antipolar_along_c": 0.262}, "mean_stress_in_the_plane_GPa": 5.7}, "gap_eV": {"r²SCAN+rVV10": 1.91, "HSE06": 2.57}}}, "across the cation planes": {"motion": "The threefold oxygens go on through a plane of cations, by the Pbcm structure. That moves charge the opposite way to the other two routes.", "barrier_meV_per_formula_unit": {"r²SCAN+rVV10": 156.8, "r²SCAN": 178.4, "PBEsol": 157.2, "LDA": 142.1, "HSE06": 196.8}, "polarisation_uC_per_cm2": {"r²SCAN+rVV10": 69.7, "r²SCAN": 72.0, "PBEsol": 69.1, "LDA": 67.5}, "steepest_slope_as_a_field_there_and_back_MV_per_cm": {"r²SCAN+rVV10": [15.9, 15.9], "r²SCAN": [17.2, 17.3], "PBEsol": [16.0, 16.1], "LDA": [15.6, 15.7]}, "reversed_state's_energy_meV_per_formula_unit": {"r²SCAN+rVV10": -0.1, "r²SCAN": -0.1, "PBEsol": -0.1, "LDA": 0.0}, "r²SCAN+rVV10": {"anions'_mean_travel_against_the_cations_A": 0.713, "effective_charge_of_an_anion_over_that_travel_e": -2.1, "images": {"charge_switched_uC_per_cm2": [0.0, 7.6, 18.0, 32.1, 49.9, 69.7, 89.6, 107.5, 121.6, 131.9, 139.4], "energy_meV_per_formula_unit": [0.0, 8.7, 38.3, 85.5, 134.9, 156.6, 134.7, 84.9, 37.2, 8.2, -0.1], "largest_force_left_eV_per_A": 0.08}}, "top": {"r²SCAN+rVV10": {"a_b_c_A": [5.334, 5.117, 4.778], "volume_per_cation_site_A3": 32.61, "by_element": {"Hf": {"coordination": 6.3, "bond_A": 2.144, "bader_charge_e": 2.68}, "O": {"coordination": 3.2, "bond_A": 2.135, "bader_charge_e": -1.36}}, "mean_anion_shifts_from_fluorite_A": {"tetragonal_along_a": 0.381, "polar_along_c": 0.607, "antipolar_along_c": 0.607}, "mean_stress_in_the_plane_GPa": 8.9}, "gap_eV": {"r²SCAN+rVV10": 2.24, "HSE06": 2.88}}}}, "easiest_uniform_route": {"r²SCAN+rVV10": "with the layers changing roles", "r²SCAN": "with the layers changing roles", "PBEsol": "with the layers changing roles", "LDA": "with the layers changing roles", "HSE06": "with the layers changing roles"}, "lowest_free_path_found": {"search": "PET-MAD relaxed 14 paths, towards 3 reversed states. The one that was kept, by its r²SCAN+rVV10 top, began as the route with the layers changing roles, taken as a moving front. It has 2 high summits in PET-MAD, of which r²SCAN+rVV10 refined 1.", "barrier_meV_per_formula_unit": {"r²SCAN+rVV10": 30.0, "r²SCAN": 23.1, "PBEsol": 27.5, "HSE06": 22.3}, "note": "Its rows of oxygen are in step at its top, as at a saddle of uniform reversal, though a single atom can lead the motion there.", "PET-MAD": {"deepest_well_on_the_way_under_both_polar_states_meV_per_formula_unit": 83}, "r²SCAN+rVV10": {"barrier_eV_per_cell": 0.96, "rows_of_oxygen_at_the_top": {"under a fifth of the way": 0, "on their way": 0, "over four fifths of the way": 16}}, "top": {"r²SCAN+rVV10": {"a_b_c_A": [5.334, 5.117, 5.017], "angles_deg": [90.0, 92.3, 90.0], "volume_per_cation_site_A3": 34.21, "by_element": {"Hf": {"coordination": 6.3, "bond_A": 2.126, "bader_charge_e": 2.69}, "O": {"coordination": 3.3, "bond_A": 2.128, "bader_charge_e": -1.37}}, "mean_anion_shifts_from_fluorite_A": {"tetragonal_along_a": 0.391, "polar_along_c": -0.203, "antipolar_along_c": 0.263}, "mean_stress_in_the_plane_GPa": 5.8}, "gap_eV": {"r²SCAN+rVV10": 1.89, "HSE06": 2.55}}}, "changes": {"from": "HfO2 with uncompensated vacancies on 1.56% of the O sites, as a (001) film at 0% biaxial strain", "the barrier to uniform reversal with the layers changing roles, in meV per formula unit": "Not compared, as the two cases' bands pass by different structures halfway.", "the barrier to uniform reversal across the cation planes, in meV per formula unit": {"r²SCAN+rVV10": -3.5, "r²SCAN": 2.3, "PBEsol": -3.7, "LDA": -11.6, "HSE06": 3.4, "methods_agree_on_the_sign": "no"}, "the barrier on the lowest free path found, in meV per formula unit": {"r²SCAN+rVV10": -7.9, "r²SCAN": -15.6, "PBEsol": -7.0, "HSE06": -18.8, "methods_agree_on_the_sign": "yes among these, but there is no value in LDA", "note": "The two paths lead to different reversed states, by different routes, which the methods can rank differently. The two paths differ in kind, as only one has its rows in step at its top."}, "the polarisation that reverses by the tetragonal structure, in μC/cm²": {"r²SCAN+rVV10": -6.9, "r²SCAN": -7.9, "PBEsol": -6.8, "LDA": -5.7, "methods_agree_on_the_sign": "yes"}, "the polarisation that reverses across the cation planes, in μC/cm²": {"r²SCAN+rVV10": 2.2, "r²SCAN": 3.2, "PBEsol": 2.0, "LDA": 0.9, "methods_agree_on_the_sign": "yes"}}, "r²SCAN+rVV10_structure_at_the_top_with_the_layers_changing_roles": {"cell_A": [[10.669, 0.0, 0.0], [0.0, 10.234, 0.0], [-0.388, -0.007, 10.027]], "fractional_positions": {"Hf": "0.0190 0.9913 0.0368; 0.0168 0.0060 0.5224; 0.9798 0.2617 0.2795; 0.9894 0.2605 0.7883; 0.0162 0.5085 0.0210; 0.0191 0.4914 0.5353; 0.9882 0.7596 0.2891; 0.9797 0.7622 0.7806; 0.2372 0.9925 0.2866; 0.2303 0.9868 0.7811; 0.2579 0.2340 0.0238; 0.2684 0.2589 0.5362; 0.2283 0.4870 0.2796; 0.2397 0.4902 0.7894; 0.2692 0.7595 0.0360; 0.2670 0.7434 0.5224; 0.5189 0.9903 0.0362; 0.5162 0.0061 0.5234; 0.4759 0.2611 0.2793; 0.4878 0.2598 0.7897; 0.5162 0.5072 0.0214; 0.5190 0.4904 0.5357; 0.4880 0.7588 0.2893; 0.4802 0.7617 0.7806; 0.7376 0.9905 0.2891; 0.7299 0.9874 0.7804; 0.7664 0.2422 0.0211; 0.7690 0.2585 0.5353; 0.7284 0.4869 0.2807; 0.7388 0.4903 0.7883; 0.7688 0.7585 0.0364; 0.7664 0.7432 0.5228", "O": "0.0741 0.0935 0.3482; 0.1853 0.0957 0.6063; 0.0837 0.1044 0.8766; 0.0831 0.3808 0.1629; 0.1376 0.3543 0.4087; 0.1167 0.3568 0.6616; 0.1410 0.3622 0.9133; 0.1852 0.5972 0.1063; 0.0770 0.5981 0.3675; 0.1867 0.5912 0.6131; 0.0758 0.5961 0.8505; 0.1157 0.8607 0.1631; 0.1404 0.8605 0.4135; 0.0873 0.8797 0.6651; 0.1379 0.8552 0.9095; 0.4280 0.1491 0.1059; 0.3258 0.1505 0.3682; 0.4353 0.1578 0.6135; 0.3246 0.1529 0.8529; 0.3289 0.3631 0.1644; 0.3877 0.3935 0.4096; 0.3663 0.3920 0.6628; 0.3913 0.3885 0.9139; 0.4353 0.6571 0.1137; 0.3245 0.6528 0.3516; 0.4361 0.6531 0.6062; 0.3289 0.6506 0.8684; 0.3657 0.8914 0.1634; 0.3917 0.8865 0.4148; 0.3381 0.8712 0.6649; 0.3888 0.8929 0.9107; 0.6847 0.0924 0.1139; 0.5728 0.0950 0.3509; 0.6860 0.0954 0.6056; 0.5784 0.0993 0.8689; 0.5820 0.3794 0.1643; 0.6378 0.3547 0.4097; 0.6161 0.3565 0.6627; 0.6413 0.3611 0.9134; 0.6861 0.5952 0.1059; 0.5777 0.5984 0.3686; 0.6866 0.5907 0.6131; 0.5762 0.5961 0.8511; 0.6155 0.8565 0.1626; 0.6409 0.8612 0.4136; 0.5882 0.8776 0.6642; 0.6387 0.8557 0.9103; 0.9375 0.1537 0.1047; 0.8279 0.1500 0.3677; 0.9371 0.1578 0.6133; 0.8270 0.1526 0.8506; 0.8336 0.3680 0.1643; 0.8881 0.3936 0.4093; 0.8667 0.3922 0.6620; 0.8909 0.3877 0.9130; 0.9364 0.6595 0.1127; 0.8244 0.6535 0.3510; 0.9359 0.6539 0.6053; 0.8291 0.6498 0.8682; 0.8649 0.8926 0.1628; 0.8905 0.8878 0.4134; 0.8379 0.8713 0.6637; 0.8888 0.8936 0.9096"}}, "notes_on_the_results": {"doubts": ["A force of 1.42 eV/Å is left in the top of the route by the tetragonal structure, so its energy isn't given.", "In r²SCAN, the top of the route by the tetragonal structure didn't settle, so it has no value there.", "In r²SCAN+rVV10 the band by the tetragonal structure falls into another phase, and has its top between two forms of that, so its top isn't counted as this route's barrier, and nor are the other methods'.", "In r²SCAN+rVV10 the band with the layers changing roles passes through a structure 68 meV per formula unit below both polar states. The barrier that is given counts from the start, and the climb out of that structure is larger.", "In LDA no saddle was found near the free path's top, so it has no value there.", "In PET-MAD the free path passes through a structure 83 meV per formula unit below both polar states. The barrier that is given counts from the start, and the climb out of that structure is larger.", "The free path's top lies at 0.49 eV a cell in PET-MAD and 0.96 in r²SCAN+rVV10, where an atom has moved 0.14 Å from the path. So the search is a poor guide here, and it wasn't tested that this saddle still joins the two states."]}, "run_times": ["tighter r²SCAN+rVV10 relaxations of the phases in our DFT code, 5 runs (95 atoms): 63 to 476 s each on 8 vCPUs (AMD EPYC, Intel Xeon).", "one route's r²SCAN+rVV10 relaxations and elastic bands in our DFT code, with starts and steps from PET-MAD, 3 runs (95 atoms): 1,910 to 12,229 s each on 8 vCPUs (AMD EPYC, Intel Xeon).", "a search for paths with PET-MAD, and its r²SCAN+rVV10 saddles in our DFT code, 2 runs (95 atoms): 2,101 to 2,755 s each on 16 vCPUs (AMD EPYC, Intel Xeon).", "r²SCAN+rVV10 single points in our DFT code, with a search for lower electronic states and Bader charges (95 atoms): 3,125 s on 8 vCPUs (AMD EPYC).", "the phases, bands and saddle relaxed again in r²SCAN, in our DFT code, with steps from PET-MAD (95 atoms): 6,744 s on 8 vCPUs (AMD EPYC).", "tighter r²SCAN relaxations of the phases in our DFT code (95 atoms): 310 s on 8 vCPUs (AMD EPYC).", "r²SCAN single points in our DFT code, with a search for lower electronic states (95 atoms): 1,396 s on 8 vCPUs (Intel Xeon).", "the phases, bands and saddle relaxed again in PBEsol, in our DFT code, with steps from PET-MAD (95 atoms): 2,702 s on 8 vCPUs (AMD EPYC).", "tighter PBEsol relaxations of the phases in our DFT code (95 atoms): 662 s on 8 vCPUs (Intel Xeon).", "PBEsol single points in our DFT code, with a search for lower electronic states (95 atoms): 360 s on 8 vCPUs (Intel Xeon).", "the phases, bands and saddle relaxed again in LDA, in our DFT code, with steps from PET-MAD (95 atoms): 3,542 s on 8 vCPUs (AMD EPYC).", "tighter LDA relaxations of the phases in our DFT code (95 atoms): 194 s on 8 vCPUs (Intel Xeon).", "LDA single points in our DFT code, with a search for lower electronic states (95 atoms): 156 s on 8 vCPUs (AMD EPYC).", "HSE06 single points in our DFT code, with a search for lower electronic states (95 atoms): 3,048 s on 16 vCPUs (AMD EPYC).", "r²SCAN+rVV10 single points in our DFT code, with a search for lower electronic states and Berry phases (95 atoms): 2,396 s on 8 vCPUs (AMD EPYC).", "r²SCAN single points in our DFT code, with a search for lower electronic states and Berry phases (95 atoms): 3,223 s on 8 vCPUs (Intel Xeon).", "PBEsol single points in our DFT code, with a search for lower electronic states and Berry phases (95 atoms): 1,070 s on 8 vCPUs (AMD EPYC).", "LDA single points in our DFT code, with a search for lower electronic states and Berry phases (95 atoms): 1,893 s on 8 vCPUs (Intel Xeon)."]}